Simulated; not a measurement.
{"material": "amorphous SiO₂/largely crystalline HfO₂ with an oxide layer of 75% Al and 25% B", "family": "dipole layers between amorphous silica and largely crystalline hafnia", "design": {"dopant": "Al", "codopant": "B", "share": 25}, "added_cations_1e14_per_cm2": {"Al": 5.44, "B": 1.81}, "method": "Learned potentials made this structure. NEP89 quenched the two films, and PET-MAD relaxed them, and then, with every mass set to 25 u, melted the middle of the stack at 5000 K, held it at 3200 K for 4.5 ps, cooled it to 1400 K in 9 ps and then to 100 K, and relaxed it. r²SCAN at 500 eV (PAW, Γ point, dipole correction) then relaxed it for up to 12 steps, towards 0.12 eV/Å. Atoms tagged 0 stayed where the potentials put them, and those tagged 2 moved as one body. The undoped stacks' and crystalline oxides' values were calculated beforehand in the DFT code, with the same PAW files. A threshold shift is the vacuum step of a blank, which is the same stack with a layer of HfO₂, less this stack's.", "check_against_measurements": "This method missed its check: for six elements, differences between mean shifts were 0.32 V off, where 0.25 was allowed and predicting no change gives 0.44. That supports a large change's direction, and not its size. The other quantities are unchecked. Measured with Al alone, in other stacks: +40 mV for each 10¹⁴/cm² (Suarez-Segovia et al., IEEE Electron Device Letters), and +0.12 V for 0.56 nm of its oxide (Zheng et al., IEEE Transactions on Electron Devices, 2022). No measured shift was compared for B.", "limits": "There is no silicon channel, gate metal or fixed charge, and the layer was put at the interface by hand. The potentials have no explicit long-range electrostatics. PET-MAD's energies favour large dipoles more than r²SCAN's do, so it probably exaggerates differences between layers. The slab's free faces can set its gap. The melt's height is fixed by an assumed volume for each oxide, which the added thickness mostly repeats.", "note": "This is one small glass. Its step scatters from glass to glass by 0.6 to 1.2 V, depending on the layer, so only the mean of many is a prediction. A state's shares are as the DFT code divides it among the atoms, and another division would give other shares.", "zero_of_the_shifts": "The blank only adds HfO₂ to HfO₂, which should shift nothing, yet its vacuum step lies 0.26 ± 0.05 V from that of the stack with no layer, for an unknown cause. So the zero of these shifts is unsure by about that much, and those from the blank were mostly more negative than the measured ones.", "threshold_shift_of_all_cells_V": {"mean": 0.13, "standard_error": 0.077, "cells": 128, "mean_from_the_stack_with_no_layer": 0.394}, "r2SCAN": {"vacuum_step_hafnia_less_silica_eV": -2.258, "slab_gap_eV": 3.817, "highest_filled_state_shares": {"O": 0.96, "Si": 0.03, "Hf": 0.0, "Al": 0.01, "B": 0.0}, "lowest_empty_state_shares": {"O": 0.39, "Si": 0.0, "Hf": 0.61, "Al": 0.0, "B": 0.0}, "threshold_shift_V": 0.352, "largest_force_left_eV_per_angstrom": 0.063, "dopants": {"Al": {"effective_coordination_number": 3.89, "oxygen_bond_angstrom": 1.761, "share_of_its_oxygens_on_Si": 0.42, "share_of_its_oxygens_on_Hf": 0.37}, "B": {"effective_coordination_number": 2.98, "oxygen_bond_angstrom": 1.38, "share_of_its_oxygens_on_Si": 0.0, "share_of_its_oxygens_on_Hf": 0.67}}, "Si_O_Si_bridges": 42, "oxygens_on_one_Si": 12, "O_O_bonds": 0}, "structure_from_the_learned_potentials": {"cell_angstrom": [10.5, 10.5, 29.0], "elements": "O O O O O Si O Si O O O O Si O Si O Si O Si O O O O Si O Si Si Si O Si O O O Si O Si Si O Si Si O O Si O O Si O Si O O O O O O O Si Si O O O O Si O O O O O O Si O O Si O Hf O O O O Hf Hf O O Hf O O Hf O O Hf O Hf O O O O O Hf O Hf O O O O O O O Hf O O O Hf Hf Hf O O Hf O Hf Hf O O O Hf Hf Hf O O O O O O Hf Hf Hf O O Hf O O O O O O Hf O Al B Al Al O O Al O O O O Al O Al O O O O B", "tags": "00010111010101100110000000010110111000000010110111001100010111111011110112222121121122112121222212112222122121122112121222111122211211121111121211111111111111111111", "positions_angstrom": [[1.98, 3.914, 8.152], [7.871, 2.614, 8.27], [5.545, 5.747, 6.774], [5.27, 7.594, 10.662], [4.013, 0.08, 6.194], [0.736, 2.147, 14.921], [3.972, 5.287, 10.797], [2.926, 4.102, 16.106], [9.98, 6.447, 5.392], [10.39, 10.261, 11.981], [4.756, 4.007, 8.542], [6.505, 1.118, 11.888], [0.583, 4.335, 8.882], [6.872, 9.611, 10.121], [2.348, 8.4, 11.61], [0.914, 9.46, 9.131], [7.845, 2.907, 6.655], [9.72, 2.734, 14.984], [2.155, 10.38, 9.681], [8.814, 4.104, 6.134], [8.344, 1.584, 5.819], [6.611, 7.559, 8.451], [1.002, 4.284, 5.738], [5.262, 9.753, 6.81], [1.362, 9.98, 6.618], [8.335, 0.04, 6.342], [10.143, 5.045, 6.232], [1.242, 0.501, 12.286], [5.351, 8.254, 6.186], [5.393, 4.544, 14.044], [1.147, 1.607, 13.439], [2.798, 0.661, 8.445], [8.754, 6.137, 10.434], [7.543, 0.149, 11.135], [1.752, 3.336, 15.313], [9.176, 7.733, 6.03], [5.084, 4.227, 6.972], [10.095, 8.07, 7.327], [2.203, 3.553, 6.564], [0.196, 9.522, 7.683], [6.27, 3.27, 6.404], [4.989, 9.603, 8.397], [5.184, 2.045, 12.14], [9.394, 0.018, 7.597], [8.624, 1.011, 10.288], [4.979, 4.21, 10.114], [2.123, 1.965, 6.259], [4.549, 6.518, 11.702], [2.253, 9.674, 12.773], [5.584, 3.254, 13.116], [6.756, 10.362, 6.681], [8.835, 9.25, 5.413], [3.249, 7.286, 12.292], [8.009, 9.622, 12.42], [10.26, 2.956, 9.054], [2.582, 0.539, 6.846], [6.294, 7.138, 6.904], [3.062, 9.228, 10.4], [7.734, 7.048, 6.223], [5.219, 5.872, 13.075], [8.433, 3.485, 10.808], [7.873, 4.983, 11.112], [6.398, 4.923, 10.441], [4.142, 4.337, 15.079], [1.815, 0.973, 10.843], [10.331, 5.324, 7.835], [4.783, 2.726, 10.727], [0.747, 5.146, 10.268], [8.805, 2.493, 9.605], [7.873, 5.187, 12.72], [3.7, 4.014, 6.156], [5.835, 8.576, 9.462], [6.669, 4.496, 15.046], [1.833, 7.447, 22.08], [5.33, 0.764, 23.608], [0.082, 1.077, 21.782], [5.329, 3.571, 23.546], [3.55, 0.265, 18.081], [8.833, 2.196, 22.075], [7.164, 8.597, 18.596], [0.42, 8.371, 17.659], [1.83, 0.764, 23.603], [3.779, 3.792, 19.451], [7.769, 3.259, 17.648], [5.334, 8.824, 23.554], [5.334, 7.448, 22.084], [5.334, 8.83, 19.325], [1.724, 10.426, 19.773], [3.583, 10.112, 23.179], [0.04, 2.793, 18.083], [0.084, 10.114, 23.178], [3.267, 8.162, 17.754], [3.582, 1.078, 21.788], [8.833, 6.011, 23.605], [5.328, 6.01, 23.608], [7.086, 8.856, 21.603], [1.81, 1.375, 18.173], [0.082, 6.33, 21.786], [0.304, 4.124, 19.527], [5.304, 4.992, 19.301], [1.831, 6.01, 23.601], [3.582, 6.331, 21.785], [1.829, 3.571, 23.54], [7.082, 6.332, 21.792], [10.445, 5.756, 18.23], [3.576, 3.6, 21.59], [0.08, 4.86, 23.17], [8.328, 8.511, 16.646], [0.082, 8.851, 21.6], [9.112, 5.688, 15.323], [6.965, 3.894, 19.51], [3.578, 4.861, 23.172], [5.331, 2.196, 22.079], [8.56, 2.305, 20.019], [2.122, 5.129, 19.396], [7.084, 10.114, 23.184], [7.357, 6.622, 18.354], [1.831, 2.196, 22.072], [8.87, 1.51, 18.293], [1.836, 8.822, 23.549], [8.831, 3.572, 23.544], [0.077, 3.602, 21.587], [1.761, 6.717, 18.043], [4.58, 9.486, 16.794], [10.49, 9.249, 19.516], [0.044, 0.33, 18.148], [7.08, 3.605, 21.593], [7.082, 1.081, 21.794], [8.834, 8.823, 23.557], [2.455, 5.551, 16.635], [6.712, 10.358, 15.001], [7.08, 4.861, 23.177], [8.386, 3.986, 15.768], [3.33, 9.219, 19.526], [8.815, 4.828, 19.88], [8.837, 0.765, 23.605], [10.092, 9.71, 16.288], [1.917, 2.557, 19.868], [5.371, 2.522, 19.919], [9.064, 7.728, 19.906], [9.626, 7.185, 12.719], [3.591, 8.854, 21.598], [1.782, 7.808, 19.91], [8.834, 7.45, 22.085], [4.025, 1.191, 12.813], [8.925, 6.283, 18.924], [7.279, 8.044, 15.877], [8.522, 6.37, 13.818], [6.735, 9.255, 13.635], [7.446, 7.767, 14.495], [10.127, 9.206, 14.489], [3.898, 10.127, 13.53], [6.062, 8.042, 16.498], [0.965, 0.934, 16.02], [8.533, 10.067, 19.124], [0.936, 7.821, 11.215], [9.695, 8.945, 12.819], [3.175, 3.148, 17.498], [10.354, 6.457, 11.046], [8.499, 0.641, 16.387], [5.175, 9.1, 13.05], [6.419, 0.004, 17.346], [3.676, 10.027, 15.248], [7.192, 0.174, 16.21]]}, "structure_after_r2SCAN": {"cell_angstrom": [10.5, 10.5, 29.0], "elements": "O O O O O Si O Si O O O O Si O Si O Si O Si O O O O Si O Si Si Si O Si O O O Si O Si Si O Si Si O O Si O O Si O Si O O O O O O O Si Si O O O O Si O O O O O O Si O O Si O Hf O O O O Hf Hf O O Hf O O Hf O O Hf O Hf O O O O O Hf O Hf O O O O O O O Hf O O O Hf Hf Hf O O Hf O Hf Hf O O O Hf Hf Hf O O O O O O Hf Hf Hf O O Hf O O O O O O Hf O Al B Al Al O O Al O O O O Al O Al O O O O B", "tags": "00010111010101100110000000010110111000000010110111001100010111111011110112222121121122112121222212112222122121122112121222111122211211121111121211111111111111111111", "positions_angstrom": [[1.98, 3.914, 8.152], [7.871, 2.614, 8.27], [5.545, 5.747, 6.774], [5.201, 7.59, 10.593], [4.013, 0.08, 6.194], [0.742, 2.268, 14.751], [3.946, 5.242, 10.768], [2.913, 4.228, 15.898], [9.98, 6.447, 5.392], [10.395, 10.381, 11.981], [4.756, 4.007, 8.542], [6.591, 1.096, 11.908], [0.583, 4.335, 8.882], [6.861, 9.583, 10.143], [2.305, 8.423, 11.582], [0.914, 9.46, 9.131], [7.845, 2.907, 6.655], [9.695, 2.744, 14.763], [2.156, 10.376, 9.656], [8.814, 4.104, 6.134], [8.344, 1.584, 5.819], [6.611, 7.559, 8.451], [1.002, 4.284, 5.738], [5.262, 9.753, 6.81], [1.362, 9.98, 6.618], [8.335, 0.04, 6.342], [10.143, 5.045, 6.232], [1.276, 0.581, 12.224], [5.351, 8.254, 6.186], [5.391, 4.591, 13.914], [1.252, 1.763, 13.292], [2.798, 0.661, 8.445], [8.738, 6.091, 10.433], [7.594, 0.117, 11.115], [1.641, 3.52, 15.215], [9.176, 7.733, 6.03], [5.084, 4.227, 6.972], [10.095, 8.07, 7.327], [2.203, 3.553, 6.564], [0.196, 9.522, 7.683], [6.27, 3.27, 6.404], [4.989, 9.603, 8.397], [5.281, 2.046, 12.107], [9.394, 0.018, 7.597], [8.643, 0.975, 10.233], [4.992, 4.19, 10.102], [2.123, 1.965, 6.259], [4.498, 6.519, 11.618], [2.27, 9.719, 12.702], [5.724, 3.271, 13.056], [6.756, 10.362, 6.681], [8.835, 9.25, 5.413], [3.176, 7.262, 12.216], [8.084, 9.585, 12.382], [10.26, 2.956, 9.054], [2.582, 0.539, 6.846], [6.294, 7.138, 6.904], [3.039, 9.197, 10.36], [7.734, 7.048, 6.223], [5.235, 5.921, 12.964], [8.426, 3.432, 10.821], [7.877, 4.93, 11.123], [6.397, 4.909, 10.465], [4.056, 4.305, 14.784], [1.86, 1.003, 10.783], [10.331, 5.324, 7.835], [4.859, 2.693, 10.693], [0.755, 5.178, 10.262], [8.81, 2.472, 9.589], [7.905, 5.124, 12.745], [3.7, 4.014, 6.156], [5.825, 8.578, 9.437], [6.566, 4.669, 15.02], [2.005, 7.788, 21.843], [5.503, 1.105, 23.371], [0.255, 1.419, 21.544], [5.502, 3.912, 23.309], [3.744, 0.39, 17.835], [9.006, 2.538, 21.838], [7.291, 8.724, 18.593], [0.622, 8.574, 17.444], [2.003, 1.106, 23.366], [3.927, 4.016, 19.204], [7.853, 3.427, 17.443], [5.507, 9.166, 23.317], [5.506, 7.79, 21.847], [5.484, 8.757, 19.426], [1.91, 10.644, 19.53], [3.756, 10.454, 22.942], [0.189, 2.961, 17.842], [0.257, 10.456, 22.94], [3.502, 8.289, 17.565], [3.755, 1.42, 21.551], [9.006, 6.353, 23.368], [5.5, 6.352, 23.37], [7.259, 9.198, 21.366], [1.953, 1.544, 17.964], [0.255, 6.672, 21.549], [0.454, 4.316, 19.258], [5.366, 5.274, 18.994], [2.003, 6.352, 23.364], [3.755, 6.673, 21.548], [2.001, 3.913, 23.303], [7.254, 6.673, 21.555], [10.631, 5.978, 17.993], [3.748, 3.942, 21.353], [0.252, 5.202, 22.933], [8.44, 8.572, 16.592], [0.255, 9.193, 21.362], [9.122, 5.687, 15.264], [7.108, 4.308, 19.246], [3.751, 5.202, 22.935], [5.504, 2.538, 21.842], [8.775, 2.582, 19.797], [2.283, 5.349, 19.169], [7.256, 10.456, 22.947], [7.472, 6.685, 18.332], [2.004, 2.537, 21.835], [8.986, 1.7, 18.118], [2.008, 9.164, 23.312], [9.004, 3.914, 23.307], [0.25, 3.944, 21.35], [1.953, 6.905, 17.823], [4.724, 9.588, 16.527], [10.67, 9.481, 19.29], [0.165, 0.532, 17.954], [7.253, 3.947, 21.356], [7.255, 1.423, 21.557], [9.007, 9.165, 23.32], [2.576, 5.72, 16.399], [6.633, 10.34, 15.013], [7.253, 5.203, 22.94], [8.328, 3.997, 15.516], [3.525, 9.4, 19.296], [9.033, 5.057, 19.653], [9.01, 1.106, 23.368], [10.192, 9.826, 16.106], [2.069, 2.777, 19.64], [5.57, 2.847, 19.686], [9.223, 7.956, 19.66], [9.603, 7.147, 12.673], [3.764, 9.196, 21.361], [1.951, 8.053, 19.688], [9.006, 7.792, 21.848], [4.111, 1.205, 12.769], [9.13, 6.495, 18.688], [7.377, 8.067, 15.864], [8.507, 6.394, 13.782], [6.795, 9.257, 13.588], [7.502, 7.798, 14.471], [10.234, 9.169, 14.366], [3.945, 10.121, 13.398], [6.172, 8.069, 16.486], [1.028, 1.035, 15.805], [8.682, 10.274, 18.973], [0.817, 7.932, 11.283], [9.833, 8.907, 12.677], [3.251, 3.296, 17.268], [10.326, 6.449, 11.041], [8.532, 0.715, 16.23], [5.233, 9.072, 13.003], [6.537, 0.017, 17.34], [3.625, 10.03, 15.086], [7.255, 0.197, 16.174]]}, "run_times": ["melt and quench of 2 cells with the learned potential PET-MAD, 64 runs (164 atoms): 2,180 to 7,327 s each on 4 vCPUs (AMD EPYC, Intel Xeon).", "r²SCAN relaxation, 128 runs (164 atoms): 112 to 1,046 s each on 16 vCPUs (AMD EPYC, Intel Xeon).", "HSE06 single point, 4 runs (164 atoms): 366 to 703 s each on 16 vCPUs (AMD EPYC)."]}